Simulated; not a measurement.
{"formula": "NiCuAl", "space_group": "P6_3/mmc", "property": "orbital make-up of the electronic states", "method": {"name": "r²SCAN, with Löwdin's projections of the states", "program": "our DFT code", "known_error": "In our tests on 61 crystals, our DFT code and VASP agreed within 0.05 eV on a centre and 1 point on a share nine times in ten, but another choice of orbitals often changes a share by 10 to 60% of itself, and typically moves a centre by 0.1 eV, or by 0.3 for an early metal's d and 0.7 for a metal's p."}, "notes": ["Our DFT code projects the states on free atoms' orbitals, made orthogonal by Löwdin's method, and our own script averages over energy, so counts and shares are approximate.", "A shell's centre is the mean energy of the middle 80% of its filled states, over all its element's atoms, and its marks are the means around their 10% and 90% points. Its count includes its share of the bonds, so a formally empty shell has one too.", "Energies are from the Fermi level, and states are counted down to −12 eV, or −17 for Al 3p. A shell may have gaps between its marks, so its centre is a mean and needn't be a level. Weight in a distant band can pull a mark far out, and the centre too.", "Densities of states are of both spins, and are converged to about 5%, except beside narrow peaks and in dips. Those at the Fermi level are averaged over about 0.1 eV, so beside a steep edge they take in its tail.", "The rest of the states lies in shells that aren't named, such as most elements' outer s, or in no orbital, as between the atoms. Most metals' empty p shells aren't projected on, so their neighbours' counts and shares take in part of that weight."], "values": {"filled_shells": {"Ni 3d": {"electrons_per_atom": 9.0, "centre_eV": -2.0, "lower_mark_eV": -3.8, "upper_mark_eV": -0.9}, "Cu 3d": {"electrons_per_atom": 9.7, "centre_eV": -3.42, "lower_mark_eV": -4.7, "upper_mark_eV": -1.9}, "Al 3p": {"electrons_per_atom": 2.6, "centre_eV": -4.01, "lower_mark_eV": -7.7, "upper_mark_eV": -0.8}}, "states_at_the_fermi_level_per_eV_per_atom": 0.4, "mean_states_per_eV_per_atom_in_ranges_from_the_fermi_level": {"−1.5 to 0 eV": 0.74, "−0.3 to 0 eV": 0.45, "0 to 0.3 eV": 0.37, "0 to 1.5 eV": 0.25}, "shares_at_the_fermi_level_percent": {"Ni 3d": 42, "Al 3p": 31, "Cu 3d": 10, "the rest": 18}, "states_at_the_fermi_level_per_eV_per_atom_of_its_element": {"Ni 3d": 0.5, "Cu 3d": 0.11, "Al 3p": 0.37}}, "structure": {"cell": {"a": 4.062, "c": 4.964}, "sites": [["Ni", "2c", "1/3", "2/3", 0.25], ["Cu", "2a", 0, 0, 0], ["Al", "2d", "1/3", "2/3", 0.75]], "relaxed_in": "r²SCAN", "starting_structure": "a calculated one from the Alexandria database"}, "ground_state": {"method": "r²SCAN", "program": "our DFT code", "energy_above_hull_meV_per_atom": 93, "magnetic_order": "none"}, "notes_on_the_results": {"notes": ["Within 1.5 eV of the Fermi level the density of states, per eV and atom and averaged over about 0.1 eV, is highest (2.05) at the lower end of that range. Within 1.5 eV of the Fermi level it is lowest (0.17) at the upper end of that range.", "The remaining notes are on the crystal's structure and ground state.", "Another structure of this formula, one from Alexandria in space group Cmcm, lies 56 meV per atom below the crystal."]}, "run_times": {"this_property": ["Our DFT code, r²SCAN single point with density of states (6 atoms, 700 k-points, 4,693-point k-mesh for the density of states): 48 s on 4 vCPUs (Intel Xeon)."]}}